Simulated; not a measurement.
{"formula": "Pt2Ge3", "space_group": "P2_1/m", "property": "optical response and colour of a metal", "method": {"name": "r²SCAN", "program": "dft", "known_error": "In our tests on 21 metals, its reflectance near 633 nm missed the measured one by 4 percentage points in the median, but by 19 to 28 in copper, TiN and AuAl₂, and in an earlier test by 38 in VN."}, "notes": ["The spectrum is that of independent particles, without local fields or spin–orbit coupling. The free electrons' damping isn't calculated, but taken as 0.1 eV. The transitions between bands are smeared by 0.1 eV, and their lifetimes, which would smooth peaks and dips, are left out.", "A reflectance is a flat surface's at normal incidence, and the colour is that of its mirror reflection in daylight. They and ε are means over polarisations. The film is free-standing and has that mean ε, and the sunlight is AM1.5G. The sphere is far smaller than the wavelength, and a value for a range is a mean over photon energy.", "The lowest plasmon is taken as the first energy at which ε₁ rises through zero with an ε₂ under 2, or under 5 if that zero is sharp. The strongest peak of energy loss can lie far higher. Over 8 eV ε₁ often grazes zero, so the plasmon can be many eV wide, and another zero could have counted. Its energy hasn't been tested against measurement."], "caution": "The crystal's structure or ground state is in some doubt; see the notes after the results.", "values": {"unscreened_plasma_energy_of_free_electrons_eV": 4.65, "least_unscreened_plasma_energy_over_polarisations_eV": 3.3, "polarisation_of_plasmon_and_onset": "in the direction in which the crystal conducts best", "lowest_plasmon_eV": 18.63, "interband_onset_eV": null, "reflectance_percent": {"450 nm": 53, "550 nm": 54, "633 nm": 56, "650 nm": 57}, "permittivity_at_633_nm": {"ε1": -1.1, "ε2": 21}, "interband_ε2": {"0.5 eV": 48, "0.75 eV": 38, "1 eV": 39, "1.25 eV": 31, "1.5 eV": 28, "2 eV": 20, "3 eV": 15, "5 eV": 9.2}, "plasmonic_quality_−ε1/ε2_at_633_nm": 0.05, "colour_CIELAB": {"L*": 79, "a*": 1, "b*": 2, "C*": 2}, "sunlight_absorbed_by_an_opaque_piece_percent": 40, "daylight_through_a_10_nm_film_percent": 23, "width_of_hyperbolic_range_eV": 0.0, "absorption_of_a_small_sphere_in_water_um2_per_um3": {"400 to 700 nm": 15, "700 to 1350 nm": 4.6}, "mean_interband_ε2_from_800_to_2500_nm": 35}, "structure": {"cell": {"a": 6.16, "b": 3.631, "c": 8.149, "beta": 92.22}, "sites": [["Pt", "2e", 0.1903, 0.25, 0.1696], ["Pt", "2e", 0.3034, 0.25, 0.5206], ["Ge", "2e", 0.5775, 0.25, 0.2811], ["Ge", "2e", 0.8092, 0.25, 0.0361], ["Ge", "2e", 0.9343, 0.25, 0.6356]], "relaxed_in": "r²SCAN", "starting_structure": "a calculated one from the Alexandria database"}, "ground_state": {"method": "r²SCAN", "program": "dft", "energy_above_hull_meV_per_atom": 50, "magnetic_order": "none"}, "notes_on_the_results": {"notes": ["The free electrons' plasma energy is 4.65 eV (5.2 along b, 5.2 at 6° from a and 3.3 nearly perpendicular to the ab plane). The plasmon is given for light polarised in the direction in which the crystal conducts best. With the transitions between bands, the lowest plasmon lies at 18.63 eV, where that polarisation's ε₁ rises through zero and ε₂, with the free electrons' part, is 0.83.", "For light polarised in the direction in which the crystal conducts best, the ε₂ of the transitions between bands is already over 1 at 0.3 eV, the lowest energy that is looked at, so no onset is given. A clear window, in which it stays under 1 just above the plasmon, is looked for only where the plasmon lies under 5 eV.", "At 633 nm, by axis, ε is −3.6 + 20i along a, −3.4 + 20i along b and 3.7 + 22i perpendicular to the ab plane. Depending on the polarisation, the reflectance runs from 53 to 57%, a contrast of 4 points.", "The absorption of a small sphere of it in water has no strong, clear peak between 0.5 and 5 eV, but rises to 58 μm² per μm³ by 5 eV. The sphere's plasmon needs ε₁ near −3.5 and a small ε₂.", "From 0.52 eV to 2.94 eV, ε₁ is negative for one polarisation and positive for another, and that is the widest of several such stretches. But to count as hyperbolic it has to be larger in size than ε₂ in both, and no such range is 0.05 eV wide. Within that stretch it comes nearest at 0.76 eV, where ε is −20 + 33i along a and 18 + 41i perpendicular to the ab plane.", "The remaining notes are on the crystal's structure and ground state.", "The crystal lies 50 meV per atom above another structure of this formula, one from the Materials Project in space group Pnma."]}, "run_times": {"this_property": ["r²SCAN single point with independent-particle optics (10 atoms, 320 k-points, 160-point k-mesh for the optics, 154 bands, k·p interpolation between the k-points): 1.9 min on 4 vCPUs (AMD EPYC)."]}}